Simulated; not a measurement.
{"formula": "BeSeO4·4H2O", "space_group": "Cmce", "property": "band gap", "method": {"name": "HSE06, without phonons or spin–orbit coupling, but for the values that name the coupling", "program": "dft", "known_error": "In our tests on crystals of molecules or rare-gas atoms, HSE06's gap was 2 to 4.6 eV narrower than our G₀W₀'s and 3.8 narrower than one measured band gap, though 0.3 above one edge of absorption."}, "structure": {"cell": {"a": 12.099, "b": 11.337, "c": 10.346}, "sites": [["Be", "8f", 0, 0.252, 0.2256], ["H", "16g", 0.0668, 0.073, 0.1499], ["H", "16g", 0.0669, 0.1245, 0.5735], ["H", "16g", 0.1411, 0.155, 0.8295], ["H", "16g", 0.1462, 0.2059, 0.3618], ["Se", "8d", 0.2456, 0, 0], ["O", "8f", 0, 0.1229, 0.1627], ["O", "8f", 0, 0.136, 0.628], ["O", "16g", 0.1162, 0.2345, 0.8017], ["O", "16g", 0.1677, 0.0173, 0.8708], ["O", "16g", 0.1763, 0.1178, 0.4839]], "relaxed_in": "r²SCAN+rVV10", "starting_structure": "a calculated one from the Materials Project"}, "values": {"band_gap_eV": 6.34, "gap_type": "direct", "valence_top_at": "Γ", "conduction_bottom_at": "Γ", "least_direct_gap_eV": 6.34, "band_gap_with_spin_orbit_eV": 6.34}, "ground_state": {"method": "r²SCAN+rVV10", "program": "dft", "energy_above_hull_meV_per_atom": 0, "band_gap_eV": 4.93, "magnetic_order": "none"}, "notes_on_the_results": {"notes": ["Spin–orbit coupling doesn't change the gap in r²SCAN on this structure, and so is taken not to change HSE06's."]}, "run_times": {"this_property": ["HSE06 single point with band energies (72 atoms, 8 k-points, bands at 3 k-points): 42 s on 32 vCPUs (Intel Xeon).", "r²SCAN single point, 2 runs (72 atoms): 13 s (16 k-points) and 14 s (60 k-points) on 16 vCPUs.", "r²SCAN single point with band energies, 2 runs (72 atoms, 16 k-points): 7 s (bands at 4 k-points) and 40 s (bands at 34 k-points) on 16 vCPUs.", "r²SCAN+SOC single point with band energies (72 atoms, 16 k-points, with a search for the band edges over many further k-points): 34 s on 16 vCPUs (AMD EPYC).", "Together these used 51 vCPU-minutes.", "Of these, the runs added for a study of the band edges with spin–orbit coupling (methods run: r²SCAN, r²SCAN+SOC) used 29 vCPU-minutes.", "A calculation may also rest on runs that weren't added for it."]}}